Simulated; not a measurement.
{"formula": "ZrSiO4", "space_group": "I4_1/amd", "property": "Seebeck coefficient against doping and temperature", "of": {"carriers": "holes"}, "method": {"name": "Boltzmann equation at a constant relaxation time, on HSE06's bands with spin–orbit coupling, as our own script fitted them to its levels and r²SCAN's", "program": "The DFT code and BoltzTraP2 26.3.1", "known_error": "In our only tests with gaps over 1 eV in r²SCAN, on three oxides and TiCoSb, whose gaps reach 2.2 eV, it fell short of all 14 measured coefficients, typically by a third."}, "notes": ["BoltzTraP2 interpolated the bands from 171 k-points that symmetry leaves distinct, and misses further points near the edges by about 1 meV.", "Each mass is that of one parabolic band with as many holes and the same conductivity or Seebeck coefficient.", "The values without an axis are for grains of all orientations side by side.", "While one sign of carrier conducts, the coefficient depends on how the relaxation time changes with energy, and not on its length. The second set of values has scattering in proportion to the density of states, which in doped crystals missed measurements by more, nearly always falling short, and sometimes had the wrong sign.", "Doping only moves the Fermi level in the static crystal's bands, which is crude at 10²¹ per cm³. Phonon drag and polarons are left out, and whether the crystal can be so doped or so heated isn't calculated.", "The remaining notes are on the crystal's structure and ground state.", "The gap in r²SCAN is typically 20 to 30% too narrow, by our tests."], "caution": "Some of these results are doubtful; see the notes after them.", "structure": {"origin_choice": 2, "cell": {"a": 6.624, "c": 5.988}, "sites": [["Zr", "4a", 0, 0.75, 0.125], ["Si", "4b", 0, 0.25, 0.375], ["O", "16h", 0, 0.066, 0.1959]], "relaxed_in": "r²SCAN", "starting_structure": "a measured one from the Crystallography Open Database"}, "values": {"net_doping_per_cm3": [1e+18, 1e+19, 1e+20, 1e+21], "seebeck_coefficient_microvolt_per_K": {"300 K": [637, 440, 246, 101], "600 K": [754, 556, 361, 190], "900 K": [827, 629, 432, 246]}, "seebeck_coefficient_with_scattering_by_density_of_states_microvolt_per_K": {"300 K": [592, 394, 200, 39], "600 K": [674, 476, 280, 105], "900 K": [738, 540, 343, 162]}, "seebeck_coefficient_by_axis_microvolt_per_K": {"a": {"300 K": [631, 433, 240, 95], "600 K": [742, 544, 348, 177], "900 K": [811, 613, 416, 230]}, "c": {"300 K": [678, 480, 284, 125], "600 K": [808, 610, 413, 235], "900 K": [877, 679, 481, 288]}}, "conductivity_over_relaxation_time_1e18_per_ohm_m_s": {"300 K": [0.012, 0.12, 1.2, 11], "600 K": [0.011, 0.11, 1.1, 11], "900 K": [0.011, 0.11, 1.1, 10]}, "conductivity_over_relaxation_time_by_axis_1e18_per_ohm_m_s": {"a": {"300 K": [0.016, 0.16, 1.6, 14], "600 K": [0.014, 0.14, 1.4, 13], "900 K": [0.012, 0.12, 1.2, 12]}, "c": {"300 K": [0.0048, 0.048, 0.5, 6.5], "600 K": [0.0065, 0.065, 0.66, 7.5], "900 K": [0.0079, 0.079, 0.79, 8.4]}}, "fermi_level_below_the_valence_band_top_eV": {"300 K": [-0.13, -0.07, -0.01, 0.1], "600 K": [-0.32, -0.2, -0.08, 0.07], "900 K": [-0.53, -0.35, -0.17, 0.02]}, "conductivity_mass_in_electron_masses": {"300 K": [2.3, 2.3, 2.3, 2.5], "600 K": [2.5, 2.5, 2.5, 2.6], "900 K": [2.6, 2.6, 2.6, 2.7]}, "seebeck_mass_in_electron_masses": {"300 K": [3.1, 3.1, 3.0, 3.6], "600 K": [3.8, 3.8, 3.8, 4.4], "900 K": [4.4, 4.4, 4.4, 4.7]}, "highest_power_factor_over_relaxation_time_1e10_W_per_m_K2_s": {"300 K": 11, "600 K": 40, "900 K": 63}, "doping_at_that_power_factor_per_cm3": {"300 K": 1e+21, "600 K": 1e+21, "900 K": 1e+21}, "seebeck_coefficient_at_that_power_factor_microvolt_per_K": {"300 K": 101, "600 K": 190, "900 K": 246}, "gap_of_these_bands_eV": 6.44}, "ground_state": {"method": "r²SCAN", "program": "dft", "energy_above_hull_meV_per_atom": 0, "magnetic_order": "none"}, "notes_on_the_results": {"notes": ["The bands are r²SCAN's, corrected by a fit to HSE06's own levels at 56 k-points. Near the edges the fit misses a point that is left out of it by about 2 meV, on average.", "The bands have a gap of 6.44 eV, against a gap of 5.24 eV in r²SCAN with spin–orbit coupling.", "Within 0.3 eV of their top, the valence bands have maxima at Γ (one valley), at a point near k = (0, 0, 0.43) (2 valleys, 0.23 eV lower) and at a point near k = (0.01, 0.01, 0.43) (2 valleys, 0.26 eV lower). Here k is in the reciprocal axes of the conventional cell. Valleys with a barrier of under 15 meV between them count as one.", "The highest power factor is sought among the dopings of 10¹⁷ to 10²¹ per cm³ that give the coefficient the carriers' own sign, and leave the Fermi level within 0.5 eV of the gap. At 300, 600 and 900 K it is still rising at one of those limits."]}, "run_times": {"this_property": ["r²SCAN+SOC single point with band energies, 2 runs (12 atoms, 4×4×4 k-mesh): 26 s (bands at 40 k-points) and 49 s (bands at 157 k-points) on 16 vCPUs (AMD EPYC).", "r²SCAN+SOC single point with band energies, 3 runs (12 atoms, 4×4×4 k-mesh): from 29 s (bands at 10 k-points) to 52 s (bands at 9 k-points) on 4 vCPUs, summing to 1.9 min.", "Gaussian-process model of a hybrid's correction to the bands, 3 runs: 1 to 2 s each on 4 vCPUs (AMD EPYC), summing to 5 s.", "HSE06+SOC single point with band energies, 2 runs (12 atoms, 32 k-points, light settings): 8.0 min (bands at 27 k-points) and 8.7 min (bands at 20 k-points) on 16 vCPUs.", "BoltzTraP2, band interpolation and Boltzmann transport (12 atoms, 14 bands, 171 irreducible k-points): 9 s on 4 vCPUs (AMD EPYC).", "BoltzTraP2, band interpolation and search for valleys (12 atoms, 14 bands, 171 irreducible k-points): 3 s on 4 vCPUs (AMD EPYC).", "Together these used 4.9 vCPU-hours."]}}